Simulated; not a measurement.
{"formula": "Li2EuGeS4", "space_group": "I-42m", "property": "relaxed structure and ground state", "method": {"name": "PBE+D3", "program": "dft", "in_general": "The crystal is relaxed with density functional theory in a plane-wave PAW code, using PBE+D3, with spin. That is PBE, a GGA functional, with the D3(BJ) correction for dispersion forces. DFT starts from a learned potential's guess (PET-MAD or PET-OMat) where that lies near the starting structure, and from the starting structure too where the guess goes far. A few collinear magnetic orders are tried wherever a moment survives, and the relaxation keeps the starting symmetry unless such an order lowers it. All this is at 0 K, for perfectly ordered crystals, without zero-point energy, spin–orbit coupling or a Hubbard U."}, "caution": "Some of these results are doubtful; see the notes after them.", "values": {"volume_Å3_per_atom": 19.65, "density_g_per_cm3": 3.87, "formation_energy_eV_per_atom": -1.319, "band_gap_eV": 0.14, "least_direct_gap_eV": 0.17, "magnetic_order": "antiferromagnetic", "net_spin_moment_μB_per_formula_unit": 0.0, "largest_atomic_spin_moment_μB": 6.78}, "structure": {"cell": {"a": 6.468, "c": 7.518}, "sites": [["Li", "4d", 0, 0.5, 0.25], ["Eu", "2a", 0, 0, 0], ["Ge", "2b", 0, 0, 0.5], ["S", "8i", 0.2013, 0.2013, 0.3325]], "relaxed_in": "PBE+D3", "starting_structure": "a measured one from the Crystallography Open Database", "before_relaxation": {"space_group": "I-42m", "cell": {"a": 6.545, "c": 7.696}, "sites": [["Li", "4d", 0, 0.5, 0.25], ["Eu", "2a", 0, 0, 0], ["Ge", "2b", 0, 0, 0.5], ["S", "8i", 0.1964, 0.1964, 0.3364]]}}, "measured": ["Measured at an unlisted temperature: a = 6.545 Å and c = 7.696 Å (Aitken et al., Chemistry of Materials, 2001; COD 4000111). The relaxed volume is 4.6% smaller. In the measured cell, the relaxed fractional coordinates put every atom within 0.06 Å of its measured place."], "notes_on_the_results": {"notes": ["Relaxed Li₂EuGeS₄: space group I-42m, 8 atoms in the primitive cell, 19.65 Å³ per atom, 3.87 g/cm³", "Neighbours: Li has 4 S at 2.41 Å [LiS₄, with angles of 94 and 150°]. Eu has 8 S (4 at 3.01 and 4 at 3.10 Å) [EuS₈ triangular dodecahedron]. Ge has 4 S at 2.23 Å [GeS₄ tetrahedron]. S has 1 Ge at 2.23 Å, 2 Li at 2.41 Å and 2 Eu at 3.01 and 3.10 Å. The shortest Li–Eu distance is 3.74 Å, Li–Ge 3.74 Å, Li–Li 3.76 Å and Eu–Ge 3.76 Å.", "Formation energy: −1.319 eV per atom, from bcc Li (space group Im-3m), bcc Eu (space group Im-3m, antiferromagnetic in PBE+D3), Ge (space group Fd-3m) and orthorhombic S₈ (space group Fddd).", "Magnetism: undecided, since the lowest states are too close to rank with confidence. One has a net moment of 7.0 μB per formula unit, and the results here are for another, which is antiferromagnetic, with no net moment. Spins are opposed in half of the Eu–Eu pairs at 5.92 Å and in half at 6.47 Å. The spins form alternating (101) layers, 4.9 Å apart. The pairs that S bridges at over 140° are Eu–S–Eu at 5.92 Å (151°), half opposed. The moments within atomic spheres, whose radii are about 0.4 of each atom's shortest bond and so grow with it, are Eu ±6.78 μB.", "This is the lowest state found from four collinear starts. On the structure relaxed from parallel spins, rougher runs with fewer k-points give the states these energies in meV per Eu, by the share of Eu–Eu pairs that are opposed: this order (half at 5.92 Å and half at 6.47 Å), −1.0; half at 5.92 Å and all at 6.47 Å, −0.8; all at 5.92 Å and none at 6.47 Å, 0.0; parallel, 0. With the full k-points, and relaxed only where that promised a gain, this state lies 1.0 meV per Eu below parallel spins. This order promised next to none, so its structure is the one to which the parallel start relaxed.", "Band gap (PBE+D3): 0.14 eV, indirect. The least direct gap is 0.17 eV. That is in the zone of the magnetic cell, which is twice as large as the crystal's primitive cell and folds its bands. But PBE puts europium's filled 4f states too high, so the real gap may be much wider."], "on_the_method": {"caveats": ["The least direct gap is 0.17 eV. That is in the zone of the magnetic cell, which is twice as large as the crystal's primitive cell and folds its bands. But PBE puts europium's filled 4f states too high, so the real gap may be much wider."]}}, "run_times": {"this_calculation": ["The learned potential PET-OMat, first guess at the structure, which DFT may not use (8 atoms): 9 s on 4 vCPUs (Intel Xeon).", "PBE+D3 single point, 7 runs (spin-polarised): from 6 s (8 atoms, 192 k-points, light settings) to 27 s (16 atoms, 96 k-points, light settings) on 4 vCPUs (AMD EPYC), summing to 1.7 min.", "PBE+D3 single point, 2 runs (16 atoms, spin-polarised): 8 s (108 k-points, light settings) and 18 s (288 k-points) on 16 vCPUs (AMD EPYC).", "PBE+D3 relaxation (8 atoms, 5×5×5 k-mesh, spin-polarised, 6 steps): 20 s on 4 vCPUs (AMD EPYC).", "PBE+D3 single point with band energies, 2 runs (16 atoms, 288 k-points, spin-polarised): 31 s (bands at 52 k-points) and 72 s (bands at 149 k-points) on 16 vCPUs (Intel Xeon).", "s-dftd3, D3 dispersion energies at several volumes (8 atoms): 2 s on 4 vCPUs (Intel Xeon).", "Together these used 43 vCPU-minutes."]}}